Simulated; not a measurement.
{"formula": "CsTlWCl6", "space_group": "P312", "property": "Bader charges", "method": {"name": "r²SCAN+U+rVV10 (U = 3 eV on W), with Bader's analysis of the density", "program": "our DFT code", "known_error": "In our tests on over 100 crystals, our DFT code's and VASP's mean charges of an element differed by 0.01 e in the median, and by about 0.3 e at most, in perchlorates, where our DFT code's match a calculation with all the electrons."}, "notes": ["A Bader charge is not an oxidation state: in a salt it's usually smaller, and in an alloy it also counts how the atoms share the space.", "Our own script averages the atoms' charges, and gives any maximum of the density on a bond between two like atoms of a non-metal or metalloid to those atoms.", "The values leave out spin–orbit coupling.", "The remaining notes are on the crystal's structure and ground state.", "The magnetic orders were compared without spin–orbit coupling, which is strong on W, and can change which is lowest.", "r²SCAN+U+rVV10 can choose the wrong magnetic order, or give one to a crystal that really has none."], "caution": "The crystal's structure or ground state is in some doubt; see the notes after the results.", "structure": {"cell": {"a": 7.571, "c": 6.443}, "sites": [["Cs", "1a", 0, 0, 0], ["Tl", "1d", "1/3", "2/3", 0.5], ["W", "1f", "2/3", "1/3", 0.5], ["Cl", "6l", 0.4115, 0.0728, 0.7168]], "relaxed_in": "r²SCAN+U+rVV10 (U = 3 eV on W)", "starting_structure": "a calculated one from the Alexandria database"}, "values": {"mean_charges_e": {"Cs": 0.9, "Tl": 0.77, "W": 2.15, "Cl": -0.64}, "mean_basin_volumes_Å3": {"Cs": 39.0, "Tl": 33.0, "W": 13.0, "Cl": 33.1}}, "ground_state": {"method": "r²SCAN+U+rVV10", "program": "our DFT code", "energy_above_hull_meV_per_atom": 116, "magnetic_order": "antiferromagnetic", "kind_of_order_is_decided_in_this_method": false}, "notes_on_the_results": {"notes": ["The basins leave out 11% of the cell, where the density is under 0.001 electrons per bohr³.", "The remaining notes are on the crystal's structure and ground state.", "The magnetic order is undecided, since the lowest states are too close to rank with confidence.", "The gap depends on the order: in r²SCAN+U+rVV10 and on the same k-points, another state, with a net moment of 2.0 μB per formula unit, has a gap that is 0.15 eV narrower.", "The gap in r²SCAN+U+rVV10 may be too narrow, but a U on Mo or W can also open a gap in a crystal that is really a metal."]}, "run_times": {"this_property": ["Our DFT code, r²SCAN+U+rVV10 single point with Bader charges (18 atoms, 75 k-points, spin-polarised): 36 s on 16 vCPUs (Intel Xeon)."]}}